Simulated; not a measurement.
{"formula": "Cs3P6N11", "space_group": "P4_132", "property": "relaxed structure and formation energy", "method": {"name": "r²SCAN", "program": "dft", "known_error": "On compounds other than oxides and halides in our tests, it missed measured formation enthalpies by 0.06 eV per atom and volumes by 1.6% on average. Its competing phases and elements may have used any of our builds. Put on one zero, their energies agreed within 0.13 meV per atom in nine of ten, but about one magnetic run in fifty ended in another state."}, "notes": ["A learned potential took the relaxation's first steps, and DFT finished it. No distortion of lower symmetry was looked for, except any that an order of spins or orbitals brings, so the crystal may be unstable against one.", "The hull is built from a list of measured and predicted phases of these elements, in the same method. Most of those were relaxed by a learned potential and then loosely by DFT, which in a few left the potential's cell as it was.", "A label such as Cs1 counts that element's sites, in the structure's order.", "The formation energy is relative to bcc Cs, black P (measured enthalpies usually start from red P or else from white P, which lies higher) and N₂ molecules.", "Our list of phases has no other structure of this formula, so none was compared.", "The gap in r²SCAN is typically 20 to 30% too narrow, by our tests."], "structure": {"cell": {"a": 10.682}, "sites": [["Cs", "4a", 0.375, 0.375, 0.375], ["Cs", "8c", 0.7711, 0.7711, 0.7711], ["P", "24e", 0.0424, 0.4503, 0.1815], ["N", "8c", 0.1932, 0.1932, 0.1932], ["N", "12d", 0.125, 0.1829, 0.4329], ["N", "24e", 0.0076, 0.3354, 0.2744]], "relaxed_in": "r²SCAN", "before_relaxation": {"source": "a calculated one from the Materials Project", "space_group": "P4_132", "cell": {"a": 10.665}, "sites": [["Cs", "4a", 0.375, 0.375, 0.375], ["Cs", "8c", 0.7715, 0.7715, 0.7715], ["P", "24e", 0.0423, 0.4502, 0.1815], ["N", "8c", 0.1931, 0.1931, 0.1931], ["N", "12d", 0.125, 0.1827, 0.4327], ["N", "24e", 0.0078, 0.3353, 0.2743]]}}, "values": {"formation_energy_eV_per_atom": -0.765, "energy_above_hull_meV_per_atom": 0, "cohesive_energy_eV_per_atom": 4.52, "band_gap_eV": 4.69, "gap_is_direct": true, "least_direct_gap_eV": 4.69, "density_g_per_cm3": 4.02, "volume_Å3_per_atom": 15.24, "magnetic_order": "none", "dimensions_of_bonding": 3, "is_polar": false, "nearest_neighbours_Å": {"P–N": 1.59, "Cs–N": 3.05}, "neighbours": {"Cs1": "8 N (2 at 3.36 and 6 at 3.42 Å) [6 more N at 4.09 Å]", "Cs2": "9 N (3 at 3.05, 3 at 3.19 and 3 at 3.48 Å) [1 more N at 3.97 Å]", "P": "4 N at 1.59 to 1.70 Å", "N1": "3 P at 1.70 Å and 1 Cs at 3.36 Å", "N2": "2 P at 1.63 Å (110° apart) and 4 Cs (2 at 3.42 and 2 at 3.48 Å)", "N3": "2 P at 1.59 and 1.62 Å (132° apart) and 2 Cs at 3.05 and 3.19 Å"}, "shortest_distances_of_other_pairs_Å": {"Cs–P": 3.65, "Cs–Cs": 3.84}, "lowest_mixture_of_other_formulas": [{"formula": "CsP4N7", "space_group": "Pnma", "share_of_atoms": 0.6, "formation_energy_eV_per_atom": -0.622, "structure_is_from": "the Materials Project"}, {"formula": "CsPN2", "space_group": "C2/c", "share_of_atoms": 0.4, "formation_energy_eV_per_atom": -0.683, "structure_is_from": "OQMD"}], "energy_above_that_mixture_meV_per_atom": -118}, "notes_on_the_results": {"notes": ["Through its 4 N, P shares corners with 5 P (P–N–P 110 to 132°). That count leaves out Cs.", "The relaxed crystal is itself among the listed phases, one from the Materials Project, and the Materials Project or the COD lists a sample in its space group.", "No moments survive from a start with parallel spins.", "The band gap is direct, at Γ."]}, "run_times": {"relaxation_and_ground_state": ["The learned potential PET-MAD, first guess at the structure, which DFT may not use (80 atoms): 15 s on 4 vCPUs (AMD EPYC).", "r²SCAN single point, 2 runs (80 atoms): 19 s (32 k-points) and 27 s (3×3×3 k-mesh, spin-polarised) on 16 vCPUs (AMD EPYC).", "r²SCAN relaxation (80 atoms, 3×3×3 k-mesh, 4 steps): 18 s on 16 vCPUs (AMD EPYC).", "r²SCAN single point with band energies, 2 runs (80 atoms, 3×3×3 k-mesh): 13 s (bands at 2 k-points) and 47 s (bands at 16 k-points) on 16 vCPUs (AMD EPYC).", "Together these used 34 vCPU-minutes."]}}